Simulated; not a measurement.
{"formula": "V2Si", "space_group": "Pnma", "property": "surface energy and work function", "of": {"face": "(1 0 1)", "termination": "Si, with V at 0.08 Å beneath it as cut"}, "method": {"name": "r²SCAN on a slab", "program": "dft", "known_error": "In our r²SCAN tests on four faces of Fe and Ni, work functions were 0.25 to 1.0 eV too low, and Fe's mean surface energy matched measurement; other magnets' are untested."}, "notes": ["The slab was started in the crystal's magnetic order, and no other was tried at the face.", "The surface stress is rough: in our test on one face of a metal, it went from 0.8 to 1.9 N/m with the mesh and the thickness.", "The moments are sizes, for each element's outermost atoms, however deep those lie. Each is within a sphere whose radius is about 0.4 of its atom's shortest bond, so a change in that bond at the face changes the value by that alone.", "The cut breaks 30.8 V–V (2.70 to 3.26 Å) and 24.6 V–Si (2.43 to 2.71 Å) bonds per nm², for the two new faces together.", "The slab is bare and stoichiometric. A learned potential (PET-OMat) chose its cut and starting positions, from which r²SCAN relaxed it. A reconstruction may have been missed, and no other thickness was tried."], "caution": "The crystal's structure or ground state is in some doubt; see the notes after the results.", "structure": {"cell": {"a": 6.313, "b": 3.231, "c": 7.825}, "sites": [["V", "4c", 0.0537, 0.25, 0.1751], ["V", "4c", 0.1315, 0.25, 0.5657], ["Si", "4c", 0.2409, 0.25, 0.864]], "relaxed_in": "r²SCAN", "starting_structure": "a calculated one from the Alexandria database", "slab": {"atoms": 36, "thickness_A": 14.7, "surface_cell": {"a": 3.23, "b": 10.05, "gamma": 90.0}}}, "values": {"surface_energy_J_per_m2": 2.38, "work_function_eV": 4.29, "tensile_surface_stress_averaged_over_directions_N_per_m": 0.4, "outer_atoms_move_out_from_slab_middle_A": {"Si": 0.13}, "moment_within_spheres_of_topmost_atoms_μB": {"V": 0.91}, "their_moment_within_spheres_in_the_crystal_μB": {"V": 0.73}}, "ground_state": {"method": "r²SCAN", "program": "dft", "energy_above_hull_meV_per_atom": 40, "magnetic_order": "antiferromagnetic"}, "notes_on_the_results": {"notes": ["The remaining notes are on the crystal's structure and ground state.", "DFT often gives a metal weak moments that the real one lacks, so this one's may not be real."]}, "run_times": {"this_property": ["The learned potential PET-OMat, first guess at the structure, which DFT may not use (12 atoms): 14 s on 4 vCPUs (AMD EPYC).", "The learned potential PET-OMat, screening and relaxations of candidate slabs, 4 runs (at most 96 atoms): from 60 s (1 face) to 3.3 min (14 faces) on 16 vCPUs (AMD EPYC), summing to 6.5 min.", "r²SCAN relaxation in a fixed cell, 3 runs (spin-polarised, cell with vacuum): from 64 s (24 atoms, 72 k-points, 5 steps) to 3.5 min (36 atoms, 48 k-points, 6 steps) on 16 vCPUs (AMD EPYC), summing to 6.3 min.", "r²SCAN single point, 6 runs (spin-polarised): from 50 s (12 atoms, 1,309 k-points) to 2.9 min (36 atoms, 102 k-points, cell with vacuum) on 16 vCPUs, summing to 9.4 min.", "Together these used 5.9 vCPU-hours.", "These runs were for 3 cuts of its faces together."]}}